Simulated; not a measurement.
{"formula": "Ca3PdAs2", "space_group": "Pnma", "property": "electric field gradients and quadrupole couplings", "method": {"name": "r²SCAN", "program": "dft", "known_error": "In our tests on 74 crystals, 83 quadrupole couplings of various elements lay typically 10% from the measured ones, and within 25% four times in five, though small ones can be far off."}, "notes": ["The gradients are for atoms at rest. Vzz is the tensor's principal value of largest size. A coupling is the size of eQVzz/h, for the isotope's tabulated quadrupole moment Q (Stone, IAEA, INDC(NDS)-0833, 2021). A site's number counts its element's sites in the structure's order."], "caution": "Some of these results are doubtful; see the notes after them.", "values": {"sites": {"Ca1": {"Vzz_1e21_V_per_m2": 1.34, "asymmetry": 0.68, "isotope": "43Ca", "quadrupole_coupling_size_MHz": 1.32, "highest_NQR_line_MHz": 0.27}, "Ca2": {"Vzz_1e21_V_per_m2": -2.71, "asymmetry": 0.83, "isotope": "43Ca", "quadrupole_coupling_size_MHz": 2.68, "highest_NQR_line_MHz": 0.531}, "Ca3": {"Vzz_1e21_V_per_m2": 2.6, "asymmetry": 0.06, "isotope": "43Ca", "quadrupole_coupling_size_MHz": 2.56, "highest_NQR_line_MHz": 0.549}, "Pd": {"Vzz_1e21_V_per_m2": null}, "As1": {"Vzz_1e21_V_per_m2": -6.92, "asymmetry": 0.73, "Vzz_axis": "along b", "isotope": "75As", "quadrupole_coupling_size_MHz": 52.0, "highest_NQR_line_MHz": 28.3}, "As2": {"Vzz_1e21_V_per_m2": -5.71, "asymmetry": 0.97, "isotope": "75As", "quadrupole_coupling_size_MHz": 42.9, "highest_NQR_line_MHz": 24.6}}}, "structure": {"cell": {"a": 11.633, "b": 4.336, "c": 11.465}, "sites": [["Ca", "4c", 0.053, 0.25, 0.1243], ["Ca", "4c", 0.2175, 0.25, 0.8072], ["Ca", "4c", 0.3796, 0.25, 0.0531], ["Pd", "4c", 0.1282, 0.25, 0.3681], ["As", "4c", 0.311, 0.25, 0.4963], ["As", "4c", 0.4887, 0.25, 0.8104]], "relaxed_in": "r²SCAN", "starting_structure": "a calculated one from the Alexandria database"}, "ground_state": {"method": "r²SCAN", "program": "dft", "energy_above_hull_meV_per_atom": 0, "magnetic_order": "none"}, "notes_on_the_results": {"notes": ["In 10²¹ V/m², Vzz comes out as +24.1 (asymmetry 0.00) at Pd. That isn't given as a value, since it's what is left of large parts that cancel, on which our codes have disagreed.", "By Löwdin's projections, As1's p orbital along the axis of Vzz holds 1.46 electrons, and the two across it 1.38 each on average; As2's p orbital along the axis of Vzz holds 1.46 electrons, and the two across it 1.37 each on average. These counts move charge from anions to cations, so they compare only between sites with like neighbours, and to about 0.03 electron. In our tests an imbalance of under 0.2 electron followed the gradient poorly.", "Where the asymmetry is near 1, Vzz's sign and axis say little.", "The remaining notes are on the crystal's structure and ground state.", "In r²SCAN, a gap as narrow as this crystal's is often half the real one, or less."]}, "run_times": {"this_property": ["r²SCAN single point with electric field gradients (24 atoms, 84 k-points): 26 s on 16 vCPUs (Intel Xeon).", "r²SCAN single point (24 atoms, 84 k-points): 44 s on 16 vCPUs (Intel Xeon).", "Together these used 19 vCPU-minutes."]}}